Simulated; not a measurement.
{"formula": "Ba3Ag11", "space_group": "Immm", "property": "plasma frequency and Fermi velocity", "method": {"name": "r²SCAN", "program": "The DFT code and BoltzTraP2 26.3.1", "known_error": "In our tests on 28 metals, its plasma frequencies missed the measured ones by 13% in the median and were mostly too high, most of all in the magnets Fe and FeSn, at 1.7 and 2.6 times the measured."}, "notes": ["BoltzTraP2 interpolated the bands from 2022 irreducible k-points. The sums over the Fermi surface are at 300 K, without spin–orbit coupling. The plasma frequency is Drude's, unscreened. All electrons are taken to have one mean free path λ, which isn't calculated. Correlations that make electrons heavier are left out."], "values": {"plasma_frequency_eV": 4.01, "rms_fermi_velocity_1e5_m_per_s": 6.96, "resistivity_times_mean_free_path_1e-16_ohm_m2": 22.2, "lowest_plasma_frequency_eV": 3.51, "highest_plasma_frequency_eV": 4.67, "resistivity_times_mean_free_path_along_best_axis_1e-16_ohm_m2": 17.1, "resistivity_times_mean_free_path_along_worst_axis_1e-16_ohm_m2": 27.2}, "structure": {"cell": {"a": 4.757, "b": 10.166, "c": 14.067}, "sites": [["Ba", "2a", 0, 0, 0], ["Ba", "4i", 0, 0, 0.3072], ["Ag", "2d", 0.5, 0, 0.5], ["Ag", "4h", 0, 0.2103, 0.5], ["Ag", "8l", 0, 0.2791, 0.1205], ["Ag", "8l", 0, 0.3543, 0.3262]], "relaxed_in": "r²SCAN", "starting_structure": "a calculated one from the Alexandria database"}, "ground_state": {"method": "r²SCAN", "program": "dft", "energy_above_hull_meV_per_atom": 21, "magnetic_order": "none"}, "notes_on_the_results": {"notes": ["The plasma frequency is 4.67 eV along a, 3.77 along c and 3.51 along b, with a root mean square of 4.01. On their own k-mesh, these sums have 0.31 states per eV and atom at the Fermi level.", "The resistivity times λ is 17.1 × 10⁻¹⁶ Ω m² along a, 25.2 along c and 27.2 along b, with a harmonic mean of 22.2."]}, "run_times": {"this_property": ["r²SCAN single point with band energies, 12 runs (14 atoms, 135 k-points): from 18 s (bands at 54 k-points) to 68 s (bands at 320 k-points) on 16 vCPUs (AMD EPYC), summing to 8.9 min.", "BoltzTraP2, band interpolation and Boltzmann transport, 5 runs (14 atoms): from 5 s (5 bands, 282 irreducible k-points) to 28 s (6 bands, 2,022 irreducible k-points) on 4 vCPUs (AMD EPYC), summing to 54 s.", "Together these used 2.4 vCPU-hours."]}}